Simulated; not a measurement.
{"material": "amorphous C₄₁Si₃₉N₁₃O₇ at 2.547 g/cm³", "nominal_atomic_percent": {"C": 41.0, "N": 13.0, "O": 7.0, "Si": 39.0}, "how_its_cells_were_made": "Learned potentials (NEPs) cooled 6 melts of about 100 atoms (starting temperature 3900 to 4600 K) at 8.6 to 40 K/ps, at the stated density. Of several coolings of each, the amorphous one of lowest energy was annealed by the learned potential PET-MAD. The amorphous ones were 6 from NEP89. VASP, in r²SCAN+rVV10 without spin, then relaxed each glass's atoms at 0 K. Springs hindered gas molecules from forming while it was hot, and O from bonding to C or H. The density is an input. So fast a quench leaves far more dangling bonds than a real film has, and the composition may really crystallise or unmix.", "cells": 6, "density": {"method": "It's an input.", "g_per_cm3": 2.55}, "pressure": {"method": "The static pressure at that density, in r²SCAN+rVV10 by our DFT code.", "known_error": "It was within 1.5 GPa of VASP's in 19 films. It depends on the quench, and isn't a prediction of a deposited film's stress.", "gpa": -4.8}, "thermal_conductivity": {"method": "Calculated by the harmonic theory of Allen and Feldman, in r²SCAN+rVV10 without spin, by our plane-wave PAW DFT code. That relaxed each cell's atoms again at its volume, to 0.003 eV/Å, and found its force constants by perturbation theory, at 500 eV and the k-point (¼, ¼, ¼). They were interpolated to 4×4×4 wavevectors, with the long-ranged forces of the Born charges. Those forces are left out in cells 1, 2, 4, 5 and 6, where the filled and empty levels at that k-point, which may be a defect's, lie within 0.5 eV, and the levels there are smeared by 0.05 eV. A mode's diffusivity sums its couplings to the others by the heat flux, and we gave that sum's delta function a Gaussian's standard deviation of 1.7 to 1.8 meV, which is four spacings of the lower half of the modes. The modes have Bose–Einstein statistics, and the structure is frozen at every temperature. Anharmonicity, the long free paths of sound waves, any electrons' heat and a film's interfaces are left out.", "known_error": "It failed its check, and can read far too low. For 17 films of silicon nitride, silicon and carbon at room temperature, it gave a median 0.7 of the measured value, and 0.4 to 1.0 for eight in ten. It told them apart no better than one constant does. Hydrogenated silicon came out at a third of the measured value, and a bulk diamond-like carbon at under a tenth. Three carbon films read 0.8 to 1.5 at room temperature, and 0.4 to 0.9 at 100 K.", "numerical_tests": "In tests on ten networks' cells, more k-points moved the value at 300 K by 1% or less, and the Born charges' forces by up to 3%. Twice the atoms raised silicon's by 11%. VASP's force constants, with our own sum, agreed within about 1% in one cell.", "cautions": ["Some of these results are doubtful; see the notes after them."], "at_300_k_w_per_m_k": 1.09, "its_standard_error_over_the_cells": 0.008, "by_cell_at_300_k_w_per_m_k": {"1": 1.09, "2": 1.07, "3": 1.1, "4": 1.07, "5": 1.09, "6": 1.13}, "thermal_diffusivity_at_300_k_mm2_per_s": 0.561, "by_temperature_w_per_m_k": {"100 K": 0.448, "150 K": 0.702, "200 K": 0.882, "250 K": 1.01, "300 K": 1.09, "400 K": 1.2, "500 K": 1.25, "600 K": 1.29}, "notes_on_the_results": {"cautions": ["In every cell, halving or doubling the Gaussian changes the value at 100 K by 14 to 20%."]}}, "minimum_thermal_conductivity": {"method": "Cahill and Pohl's formula, for comparison, with the speeds of sound from Voigt's averages of VASP's r²SCAN+rVV10 elastic constants. For those a learned potential proposed how the ions follow a strain.", "known_error": "For 17 films, the value at 300 K was a median 0.75 of the measured one, and 0.55 to 1.5 for eight in ten. It told them apart no better than one constant does.", "longitudinal_and_transverse_speeds_km_per_s": [9.44, 5.66], "at_300_k_w_per_m_k": 1.5, "at_high_temperature_w_per_m_k": 2.2}, "thermodynamics": {"method": "Our harmonic sums over the same r²SCAN+rVV10 modes of our DFT code, at constant volume.", "known_error": "They weren't checked against measurements. They leave out anharmonicity, expansion, the glass transition and the configurational entropy.", "heat_capacity_j_per_g_k": {"100 K": 0.19, "150 K": 0.361, "200 K": 0.518, "250 K": 0.653, "300 K": 0.764, "400 K": 0.927, "500 K": 1.03, "600 K": 1.1}, "vibrational_entropy_at_300_k_j_per_k_and_mole_of_atoms": 10.9, "zero_point_energy_mev_per_atom": 108.0}, "vibrations": {"method": "Our sums over the same harmonic r²SCAN+rVV10 modes and Allen–Feldman diffusivities of our DFT code, with the cells pooled. A participation ratio is 1 where all atoms share a mode's energy equally.", "known_error": "They weren't checked against measurements. In four cells of various glasses, VASP's wavenumbers agreed within about 5 cm⁻¹ (root mean square). So small a cell describes the lowest band poorly, and overstates a localised mode's participation ratio.", "columns": ["per cent of the modes", "their mean diffusivity in mm²/s", "per cent of the conductivity at 300 K", "their mean participation ratio at Γ", "per cent of the infrared intensity at Γ, by the Born charges of cell 3"], "by_wavenumber_per_cm": {"0 to 200": [8.8, 1.193, 31.3, 0.37, 0.7], "200 to 400": [26.5, 0.675, 46.6, 0.45, 5.0], "400 to 600": [22.7, 0.386, 17.7, 0.41, 15.4], "600 to 800": [18.2, 0.14, 3.5, 0.22, 33.4], "800 to 1000": [14.3, 0.074, 0.9, 0.12, 26.6], "1000 to 1200": [4.6, 0.024, 0.1, 0.05, 11.1], "1200 to 1400": [2.8, 0.006, 0.0, 0.04, 7.5], "1400 to 1600": [1.6, 0.002, 0.0, 0.03, 0.3], "1600 to 1800": [0.1, 0.001, 0.0, 0.02, 0.0], "1800 to 2000": [0.3, 0.001, 0.0, 0.02, 0.0], "2000 to 2200": [0.2, 0.0, 0.0, 0.02, 0.0]}}, "run_times": ["r²SCAN+rVV10 relaxation, perturbation theory and Allen–Feldman sums in our DFT code, 5 runs (97 to 103 atoms): 436 to 561 s each on 16 vCPUs (AMD EPYC).", "r²SCAN+rVV10 relaxation, perturbation theory with a field and Allen–Feldman sums in our DFT code (97 atoms): 576 s on 16 vCPUs (AMD EPYC)."]}